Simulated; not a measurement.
{"formula": "Y2PtAg", "space_group": "Pmc2_1", "property": "plasma frequency and Fermi velocity", "method": {"name": "r²SCAN", "program": "The DFT code and BoltzTraP2 26.3.1", "known_error": "In our tests on 28 metals, its plasma frequencies missed the measured ones by 13% in the median and were mostly too high, most of all in the magnets Fe and FeSn, at 1.7 and 2.6 times the measured."}, "notes": ["BoltzTraP2 interpolated the bands from 490 irreducible k-points. The sums over the Fermi surface are at 300 K, without spin–orbit coupling. The plasma frequency is Drude's, unscreened. All electrons are taken to have one mean free path λ, which isn't calculated. Correlations that make electrons heavier are left out."], "values": {"plasma_frequency_eV": 3.28, "rms_fermi_velocity_1e5_m_per_s": 4.04, "resistivity_times_mean_free_path_1e-16_ohm_m2": 19.3, "lowest_plasma_frequency_eV": 2.87, "highest_plasma_frequency_eV": 3.78, "resistivity_times_mean_free_path_along_best_axis_1e-16_ohm_m2": 14.4, "resistivity_times_mean_free_path_along_worst_axis_1e-16_ohm_m2": 25.8}, "structure": {"cell": {"a": 4.64, "b": 5.613, "c": 7.125}, "sites": [["Y", "2a", 0, 0.1216, 0], ["Y", "2b", 0.5, 0.4079, 0.3708], ["Pt", "2a", 0, 0.3905, 0.6443], ["Ag", "2b", 0.5, 0.0917, 0.718]], "relaxed_in": "r²SCAN", "starting_structure": "a calculated one, made by putting other elements into a structure from the Materials Project or the Crystallography Open Database and relaxing it with the learned potential PET-OMat"}, "ground_state": {"method": "r²SCAN", "program": "dft", "energy_above_hull_meV_per_atom": 11, "magnetic_order": "none"}, "notes_on_the_results": {"notes": ["The plasma frequency is 3.78 eV along c, 3.13 along a and 2.87 along b, with a root mean square of 3.28. On their own k-mesh, these sums have 0.59 states per eV and atom at the Fermi level.", "The resistivity times λ is 14.4 × 10⁻¹⁶ Ω m² along c, 21.3 along a and 25.8 along b, with a harmonic mean of 19.3.", "The remaining notes are on the crystal's structure and ground state.", "The crystal lies 11 meV per atom above another structure of this formula, one built by analogy with a form of Nd₂PtAg, in space group P2_1/m."]}, "run_times": {"this_property": ["r²SCAN single point with band energies (8 atoms, 240 k-points, bands at 81 k-points): 27 s on 4 vCPUs (AMD EPYC).", "r²SCAN single point with band energies, 4 runs (8 atoms, 240 k-points): from 13 s (bands at 200 k-points) to 25 s (bands at 490 k-points) on 16 vCPUs (AMD EPYC), summing to 85 s.", "BoltzTraP2, band interpolation and Boltzmann transport, 3 runs (8 atoms, 6 bands): from 4 s (81 irreducible k-points) to 5 s (490 irreducible k-points) on 4 vCPUs (AMD EPYC), summing to 13 s.", "Together these used 25 vCPU-minutes."]}}